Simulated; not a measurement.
{"formula": "La2Cu4GaSi3", "space_group": "P-4m2", "property": "optical response and colour of a metal", "method": {"name": "r²SCAN", "program": "dft", "known_error": "In our tests on 21 metals, its reflectance near 633 nm missed the measured one by 4 percentage points in the median, but by 19 to 28 in copper, TiN and AuAl₂, and in an earlier test by 38 in VN."}, "notes": ["The spectrum is that of independent particles, without local fields or spin–orbit coupling. The free electrons' damping isn't calculated, but taken as 0.1 eV. The transitions between bands are smeared by 0.1 eV, and their lifetimes, which would smooth peaks and dips, are left out.", "A reflectance is a flat surface's at normal incidence, and the colour is that of its mirror reflection in daylight. They and ε are means over polarisations. The film is free-standing and has that mean ε, and the sunlight is AM1.5G. The sphere is far smaller than the wavelength, and a value for a range is a mean over photon energy.", "r²SCAN puts the filled d bands of Cu too high, so any transitions from them begin too low, in a true metal by some tenths of an eV. r²SCAN misplaces the f levels of La, so the transitions from or to them are unreliable.", "The lowest plasmon is taken as the first energy at which ε₁ rises through zero with an ε₂ under 2, or under 5 if that zero is sharp. The strongest peak of energy loss can lie far higher. Over 8 eV ε₁ often grazes zero, so the plasmon can be many eV wide, and another zero could have counted. Its energy hasn't been tested against measurement."], "structure": {"cell": {"a": 4.159, "c": 9.995}, "sites": [["La", "2g", 0, 0.5, 0.2447], ["Cu", "1a", 0, 0, 0], ["Cu", "1b", 0.5, 0.5, 0], ["Cu", "2g", 0, 0.5, 0.6316], ["Ga", "1c", 0.5, 0.5, 0.5], ["Si", "1d", 0, 0, 0.5], ["Si", "2g", 0, 0.5, 0.8738]], "relaxed_in": "r²SCAN", "starting_structure": "a calculated one from the Alexandria database"}, "values": {"unscreened_plasma_energy_of_free_electrons_eV": 4.8, "least_unscreened_plasma_energy_over_polarisations_eV": 3.79, "polarisation_of_plasmon_and_onset": "across c", "lowest_plasmon_eV": 14.51, "interband_onset_eV": null, "reflectance_percent": {"450 nm": 48, "550 nm": 49, "633 nm": 49, "650 nm": 49}, "permittivity_at_633_nm": {"ε1": 1.5, "ε2": 17}, "interband_ε2": {"0.5 eV": 59, "0.75 eV": 27, "1 eV": 18, "1.25 eV": 14, "1.5 eV": 15, "2 eV": 17, "3 eV": 13, "5 eV": 8.9}, "colour_CIELAB": {"L*": 75, "a*": 1, "b*": 1, "C*": 1}, "sunlight_absorbed_by_an_opaque_piece_percent": 44, "daylight_through_a_10_nm_film_percent": 28, "width_of_hyperbolic_range_eV": 0.0, "absorption_of_a_small_sphere_in_water_um2_per_um3": {"400 to 700 nm": 16, "700 to 1350 nm": 8.0}, "mean_interband_ε2_from_800_to_2500_nm": 23}, "ground_state": {"method": "r²SCAN", "program": "dft", "energy_above_hull_meV_per_atom": 26, "magnetic_order": "none"}, "notes_on_the_results": {"notes": ["The free electrons' plasma energy is 4.80 eV (5.2 across c and 3.8 along c). The plasmon is given for light polarised across c, where the crystal conducts best. That polarisation's ε₁ first rises through zero at 1.42 eV, but with an ε₂ of 16 that is too damped to count as a plasmon. The lowest zero that is sharp, or has little loss, is the plasmon at 14.51 eV.", "Up to 8 eV, the mean ε₂ of the transitions between bands has a local peak of 17 at 1.8 eV. For light polarised across c, the ε₂ of the transitions between bands is already over 1 at 0.3 eV, the lowest energy that is looked at, so no onset is given. A clear window, in which it stays under 1 just above the plasmon, is looked for only where the plasmon lies under 5 eV.", "At 633 nm, depending on the polarisation, it reflects 52% across c and 43% along c, a contrast of 9 points.", "The absorption of a small sphere of it in water has no strong, clear peak between 0.5 and 5 eV, but rises to 57 μm² per μm³ by 5 eV. The sphere's plasmon needs ε₁ near −3.5 and a small ε₂.", "From 2.47 eV to 3.72 eV, ε₁ is negative for one polarisation and positive for another, and that is the widest of several such stretches. But to count as hyperbolic it has to be larger in size than ε₂ in both, and no such range is 0.05 eV wide. Within that stretch it comes nearest at 3.56 eV, where ε is −2.0 + 12i across c and 2.4 + 14i along c."]}, "run_times": {"this_property": ["r²SCAN single point with independent-particle optics (10 atoms, 384 k-points, 192-point k-mesh for the optics, 139 bands, k·p interpolation between the k-points): 86 s on 4 vCPUs (AMD EPYC)."]}}